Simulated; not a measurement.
{"formula": "CeHg2F8", "space_group": "I-42m", "property": "orbital make-up of the electronic states", "method": {"name": "r²SCAN, with Löwdin's projections of the states", "program": "our DFT code", "known_error": "In our tests on 61 crystals, our DFT code and VASP agreed within 0.05 eV on a centre and 1 point on a share nine times in ten, but another choice of orbitals often changes a share by 10 to 60% of itself, and typically moves a centre by 0.1 eV, or by 0.3 for an early metal's d and 0.7 for a metal's p."}, "notes": ["Our DFT code projects the states on free atoms' orbitals, made orthogonal by Löwdin's method, and our own script averages over energy, so counts and shares are approximate.", "A shell's centre is the mean energy of the middle 80% of its filled states, over all its element's atoms, and its marks are the means around their 10% and 90% points. Its count includes its share of the bonds, so a formally empty shell has one too.", "What a shell has below the lowest energy that is counted, as in the 2s bands of N, O and F, is left out, so its count can be short.", "Energies are from the valence-band top, and states are counted down to −12 eV, or −17 for Hg 5d. A shell may have gaps between its marks, so its centre is a mean and needn't be a level. Weight in a distant band can pull a mark far out, and the centre too.", "The shares of the highest filled and the lowest empty state are means over any states that are degenerate with them. Those within 0.3 eV can differ, since a flatter band nearby can outweigh that state.", "The rest of the states lies in shells that aren't named, such as most elements' outer s, or in no orbital, as between the atoms. Most metals' empty p shells aren't projected on, so their neighbours' counts and shares take in part of that weight.", "The d shell of Ce is wide enough to take in part of the neighbours' states, so its weight in the filled states can be too high.", "These states are calculated without spin–orbit coupling, which would split Ce 4f and Hg 5d.", "The remaining notes are on the crystal's structure and ground state.", "The gap of a halide in r²SCAN is typically 25 to 35% too narrow, by our tests.", "With spin–orbit coupling a gap in r²SCAN is usually too narrow, so it needn't be nearer the real one than the gap without."], "structure": {"cell": {"a": 5.389, "c": 11.653}, "sites": [["Ce", "2a", 0, 0, 0], ["Hg", "4e", 0, 0, 0.3244], ["F", "8i", 0.1808, 0.1808, 0.1672], ["F", "8i", 0.2285, 0.2285, 0.4429]], "relaxed_in": "r²SCAN", "starting_structure": "a calculated one, made by putting other elements into a structure from the Materials Project or the Crystallography Open Database and relaxing it with the learned potential PET-OMat"}, "values": {"filled_shells": {"Ce 5d": {"electrons_per_atom": 1.1, "centre_eV": -3.17, "lower_mark_eV": -4.9, "upper_mark_eV": -1.6}, "Ce 4f": {"electrons_per_atom": 0.8, "centre_eV": -1.93, "lower_mark_eV": -3.7, "upper_mark_eV": -0.4}, "Hg 5d": {"electrons_per_atom": 9.9, "centre_eV": -3.49, "lower_mark_eV": -4.9, "upper_mark_eV": -0.8}, "F 2p": {"electrons_per_atom": 5.6, "centre_eV": -2.23, "lower_mark_eV": -4.3, "upper_mark_eV": -0.8}}, "shares_within_0.3_eV_of_the_valence_band_top_percent": {"F 2p": 62, "Hg 5d": 33, "Ce 4f": 2, "Ce 5d": 1, "the rest": 2}, "shares_within_0.3_eV_of_the_conduction_band_bottom_percent": {"Ce 4f": 94, "F 2p": 4, "the rest": 1}, "shares_of_the_highest_filled_state_percent": {"F 2p": 65, "Hg 5d": 32, "Ce 4f": 2, "Ce 5d": 1, "the rest": 1}, "shares_of_the_lowest_empty_state_percent": {"Ce 4f": 96, "F 2p": 2, "the rest": 2}}, "ground_state": {"method": "r²SCAN", "program": "our DFT code", "energy_above_hull_meV_per_atom": 29, "magnetic_order": "none"}, "run_times": {"this_property": ["Our DFT code, r²SCAN single point with density of states (11 atoms, 5×5×5 k-mesh, 12×12×12 k-mesh for the density of states): 44 s on 16 vCPUs (Intel Xeon)."]}}